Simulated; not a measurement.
{"formula": "Rb3Ti3O(PO4)3(P2O7)", "space_group": "Pca2_1", "property": "relaxed structure and ground state", "method": {"name": "r²SCAN+rVV10", "program": "dft", "in_general": "The crystal is relaxed with density functional theory in a plane-wave PAW code, using r²SCAN+rVV10, with spin. That is r²SCAN, a meta-GGA functional, with the nonlocal rVV10 term for dispersion forces. DFT starts from a learned potential's guess (PET-MAD or PET-OMat) where that lies near the starting structure, and from the starting structure too where the guess goes far. A few collinear magnetic orders are tried wherever a moment survives, and the relaxation keeps the starting symmetry unless such an order lowers it. All this is at 0 K, for perfectly ordered crystals, without zero-point energy, spin–orbit coupling or a Hubbard U."}, "values": {"volume_Å3_per_atom": 13.68, "density_g_per_cm3": 3.43, "formation_energy_eV_per_atom": -2.8, "cohesive_energy_eV_per_atom": 5.77, "band_gap_eV": 3.11, "least_direct_gap_eV": 3.15, "magnetic_order": "none"}, "structure": {"cell": {"a": 18.224, "b": 6.302, "c": 14.768}, "sites": [["Rb", "4a", 0.1478, 0.1338, 0], ["Rb", "4a", 0.1545, 0.1279, 0.5527], ["Rb", "4a", 0.1762, 0.1509, 0.2784], ["Ti", "4a", 0.0438, 0.7434, 0.1509], ["Ti", "4a", 0.0522, 0.7435, 0.3881], ["Ti", "4a", 0.1483, 0.753, 0.7814], ["P", "4a", 0.0042, 0.2457, 0.4184], ["P", "4a", 0.0112, 0.7553, 0.6226], ["P", "4a", 0.1034, 0.2558, 0.7769], ["P", "4a", 0.222, 0.6395, 0.1289], ["P", "4a", 0.2275, 0.6427, 0.4381], ["O", "4a", 0.015, 0.7579, 0.0184], ["O", "4a", 0.0291, 0.7583, 0.5219], ["O", "4a", 0.0353, 0.4398, 0.1465], ["O", "4a", 0.0385, 0.0555, 0.1473], ["O", "4a", 0.0514, 0.4398, 0.3954], ["O", "4a", 0.0525, 0.0547, 0.394], ["O", "4a", 0.0537, 0.2549, 0.8605], ["O", "4a", 0.0606, 0.2521, 0.6881], ["O", "4a", 0.0654, 0.7585, 0.8601], ["O", "4a", 0.0714, 0.7479, 0.2676], ["O", "4a", 0.0838, 0.7626, 0.6762], ["O", "4a", 0.1472, 0.7457, 0.1129], ["O", "4a", 0.1526, 0.4532, 0.7793], ["O", "4a", 0.1558, 0.0649, 0.7809], ["O", "4a", 0.1569, 0.7565, 0.4102], ["O", "4a", 0.2087, 0.7595, 0.8921], ["O", "4a", 0.2212, 0.4037, 0.1327], ["O", "4a", 0.2284, 0.4075, 0.4313], ["O", "4a", 0.2312, 0.7194, 0.5426], ["O", "4a", 0.2386, 0.7557, 0.7066]], "relaxed_in": "r²SCAN+rVV10", "starting_structure": "a measured one from the Crystallography Open Database", "before_relaxation": {"space_group": "Pca2_1", "cell": {"a": 18.281, "b": 6.293, "c": 14.773}, "sites": [["Rb", "4a", 0.1493, 0.1345, 0], ["Rb", "4a", 0.1544, 0.1315, 0.5541], ["Rb", "4a", 0.1751, 0.1556, 0.2783], ["Ti", "4a", 0.0444, 0.7429, 0.1531], ["Ti", "4a", 0.051, 0.7427, 0.3904], ["Ti", "4a", 0.1474, 0.7527, 0.7808], ["P", "4a", 0.0018, 0.246, 0.4208], ["P", "4a", 0.0098, 0.7555, 0.6241], ["P", "4a", 0.1029, 0.2556, 0.7772], ["P", "4a", 0.2228, 0.645, 0.1281], ["P", "4a", 0.2265, 0.6449, 0.4366], ["O", "4a", 0.0163, 0.7577, 0.0199], ["O", "4a", 0.0284, 0.7577, 0.5237], ["O", "4a", 0.0357, 0.4382, 0.1477], ["O", "4a", 0.0393, 0.0532, 0.1478], ["O", "4a", 0.0494, 0.4421, 0.396], ["O", "4a", 0.0506, 0.0568, 0.396], ["O", "4a", 0.054, 0.2557, 0.8624], ["O", "4a", 0.0594, 0.2524, 0.6902], ["O", "4a", 0.0672, 0.7606, 0.862], ["O", "4a", 0.071, 0.748, 0.269], ["O", "4a", 0.0819, 0.7624, 0.6776], ["O", "4a", 0.1481, 0.7482, 0.1167], ["O", "4a", 0.1518, 0.4552, 0.78], ["O", "4a", 0.1548, 0.0643, 0.7798], ["O", "4a", 0.1546, 0.7575, 0.4126], ["O", "4a", 0.2128, 0.7625, 0.887], ["O", "4a", 0.2221, 0.4075, 0.1323], ["O", "4a", 0.2277, 0.4116, 0.4312], ["O", "4a", 0.2347, 0.7253, 0.5399], ["O", "4a", 0.2357, 0.7586, 0.7039]]}}, "measured": ["The calculation began from the structure of COD 2010096 (Duhlev, Acta Crystallographica Section C, 1994, doi:10.1107/S010827019400079X)."], "notes_on_the_results": {"notes": ["Relaxed Rb₃Ti₃O(PO₄)₃(P₂O₇): space group Pca2_1, 124 atoms in the primitive cell, 13.68 Å³ per atom, 3.43 g/cm³", "Neighbours: Rb1 has 12 O at 2.79 to 3.55 Å [1 more O at 3.83 Å]. Rb2 has 10 O at 2.75 to 3.39 Å [2 more O at 3.58 to 3.61 Å]. Rb3 has 9 O at 2.80 to 3.39 Å [3 more O at 3.57 to 3.66 Å]. Ti1, Ti2 and Ti3 have 6 O at 1.79 to 2.03 Å [TiO₆ octahedron, uneven bonds, angles 85 to 94°]. P1, P2, P3, P4 and P5 have 4 O at 1.49 to 1.62 Å. O1, O2, O4 and O15 have 1 P at 1.52 to 1.54 Å, 1 Ti at 1.94 to 2.03 Å (P–O–Ti 144 to 177°) and 2 Rb at 2.99 to 3.40 Å. O3, O9 and O13 have 1 P at 1.53 Å and 1 Ti at 1.89 to 1.92 Å (P–O–Ti 142 to 176°). O5, O11, O16 and O20 have 1 P at 1.53 to 1.54 Å, 1 Ti at 1.92 to 1.98 Å (P–O–Ti 141 to 158°) and 1 Rb at 3.06 to 3.39 Å. O6 has 1 P at 1.53 Å, 1 Ti at 1.96 Å (P–O–Ti 142°) and 2 Rb at 2.89 and 3.03 Å. O7, O8 and O12 have 1 P at 1.53 to 1.54 Å, 1 Ti at 1.97 to 1.98 Å (P–O–Ti 137 to 143°) and 1 Rb at 2.75 to 2.96 Å. O10 has 2 Ti at 1.79 and 1.81 Å (153° apart) and 1 Rb at 3.18 Å. O14 has 1 P at 1.54 Å, 1 Ti at 1.97 Å (P–O–Ti 138°) and 3 Rb (1 at 3.11, 1 at 3.27 and 1 at 3.39 Å). O17 and O18 have 1 P at 1.49 Å and 3 Rb at 2.80 to 3.09 Å. O19 has 2 P at 1.61 and 1.62 Å (133° apart) and 1 Rb at 2.93 Å. The shortest Rb–P distance is 3.46 Å, Ti–Ti 3.51 Å, Rb–Rb 3.69 Å and Rb–Ti 3.78 Å.", "Formation energy: −2.800 eV per atom, from bcc Rb (space group Im-3m), ω-Ti (space group P6/mmm, lower in r²SCAN+rVV10 than its usual form), black P (space group Cmce; measured enthalpies usually start from red P or else from white P, which lies higher) and O₂ molecules.", "Magnetism: no moments survive from a start with parallel spins.", "Band gap (r²SCAN+rVV10): 3.11 eV, indirect, from Γ to a point near k = (0, 0.33, 0). The least direct gap is 3.15 eV, at Γ. Here k is in the reciprocal axes of the conventional cell."]}, "run_times": {"this_calculation": ["The learned potential PET-MAD, first guess at the structure, which DFT may not use (124 atoms): 45 s on 4 vCPUs (AMD EPYC).", "r²SCAN+rVV10 single point, 2 runs (124 atoms): 3.1 min (6 k-points, spin-polarised) and 3.2 min (30 k-points) on 16 vCPUs.", "r²SCAN+rVV10 relaxation (124 atoms, 6 k-points, 7 steps): 73 s on 16 vCPUs (AMD EPYC).", "r²SCAN+rVV10 single point with band energies, 2 runs (124 atoms, 6 k-points): 71 s (bands at 11 k-points) and 1.7 min (bands at 24 k-points) on 16 vCPUs (AMD EPYC).", "Together these used 2.8 vCPU-hours."]}}